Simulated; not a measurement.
{"formula": "IrF6", "space_group": "Pnma", "property": "magnetic ordering temperature, exchange couplings and magnons", "method": {"name": "r²SCAN+rVV10 fit to collinear orders' energies, with a classical Monte Carlo", "program": "The DFT code and UppASD 6.0.2", "known_error": "On insulators in our tests, it came within a quarter of the measured ordering temperature for 8 of 17, and was mostly too high."}, "notes": ["These values belong to the calculated collinear order, which may well not be the real one, and another order would have others.", "The couplings are from the energies of collinear orders, with the relaxed crystal held. 15 runs were made, in cells of up to 56 atoms. The k-meshes have 12 to 27 points.", "The model leaves out anisotropy, which can hold a collinear order against a small gain.", "The Curie–Weiss temperature is much rougher than an ordering temperature, and can have the wrong sign where couplings compete.", "A coupling's neighbours are the number of such pairs that an atom of its first site has, on average.", "With the same couplings, quantum spins S would have mean-field and Curie–Weiss temperatures (S + 1)/S times as large as these classical ones.", "The values leave out spin–orbit coupling.", "The remaining notes are on the crystal's structure and ground state.", "Without a U, the gap in r²SCAN+rVV10 of a compound with moments on an open d shell can be several times too narrow.", "With spin–orbit coupling a gap in r²SCAN+rVV10 is usually too narrow, so it needn't be nearer the real one than the gap without.", "The magnetic orders were compared without spin–orbit coupling, which is strong on Ir, and can change which is lowest.", "r²SCAN+rVV10 can choose the wrong magnetic order, or give one to a crystal that really has none."], "caution": "Some of these results are doubtful; see the notes after them.", "structure": {"cell": {"a": 9.14, "b": 8.365, "c": 4.84}, "sites": [["Ir", "4c", 0.1268, 0.25, 0.0877], ["F", "4c", 0.0077, 0.25, 0.7799], ["F", "4c", 0.2453, 0.25, 0.3967], ["F", "8d", 0.0115, 0.0941, 0.247], ["F", "8d", 0.2423, 0.0942, 0.9293]], "relaxed_in": "r²SCAN+rVV10", "starting_structure": "a measured one from the Crystallography Open Database"}, "values": {"neel_temperature_K": null, "mean_field_temperature_K": null, "curie_weiss_temperature_K": -38, "model_keeps_the_order": false, "magnon_bandwidth_meV": null, "mean_spins_with_what_they_induce_μB": {"Ir": 3.0}, "chief_couplings": [{"pair": "Ir–Ir", "distance_Å": 4.84, "neighbours": 2, "spins": "opposed", "J_meV": -1.39}, {"pair": "Ir–Ir", "distance_Å": 4.84, "neighbours": 2, "spins": "half opposed", "J_meV": -1.34}, {"pair": "Ir–Ir", "distance_Å": 4.86, "neighbours": 2, "spins": "opposed", "J_meV": -1.24}, {"pair": "Ir–Ir", "distance_Å": 5.33, "neighbours": 4, "spins": "half opposed", "J_meV": -0.37}, {"pair": "Ir–Ir", "distance_Å": 5.62, "neighbours": 2, "spins": "half opposed", "J_meV": -0.22}, {"pair": "Ir–Ir", "distance_Å": 6.23, "neighbours": 2, "spins": "parallel", "J_meV": -0.03}]}, "measured": ["Measured on IrF6 (phase not stated): Curie-Weiss temperature -30 K (magnetic susceptibility)."], "ground_state": {"method": "r²SCAN+rVV10", "program": "dft", "energy_above_hull_meV_per_atom": 0, "magnetic_order": "antiferromagnetic"}, "notes_on_the_results": {"notes": ["They are fitted to E = −Σ J e·e over pairs of unit vectors, so a positive J favours parallel spins. There are 7 couplings, out to 8.0 Å, which take in those of longer bonds. Of the couplings, 1 is too small to tell from none, and taken as none. The fit has no separate term for 2 bonds within that reach, the shortest at 7.43 Å, so their couplings are either missing or taken in by others. The fit misses the energies by 0.00 meV per spin, where those energies span 7.6 meV per spin.", "All of one atom's couplings add up to: Ir +5.20 meV. In such a sum each counts as positive where it favours this order. In the model, parallel spins lie 7.6 meV per spin above this order, with the structure held.", "Cooled in UppASD, the model ends in a spiral or canted state, 0.45 meV per spin below this order. That gain is 14.8% of the cooled state's energy. In that state the Ir–Ir pairs at 4.84 Å that are parallel in this order have a mean cosine of −0.73, and the Ir–Ir pairs at 5.33 Å that are opposed in this order have a mean cosine of +0.12.", "In a classical Monte Carlo (UppASD) the cooled state orders at 13 K, against 23 K in mean field. Since that state isn't the collinear order that was calculated, neither of its temperatures is given as a value.", "The remaining notes are on the crystal's structure and ground state.", "Its volume ends 7% smaller than in the measured structure from which it began. The calculation leaves out thermal and zero-point expansion.", "The ground state's band edges weren't searched for again with spin–orbit coupling, so its gap with that may be too wide."]}, "run_times": {"this_property": ["r²SCAN+rVV10 single point, 12 runs (spin-polarised): from 5 s (28 atoms, 24 k-points) to 28 s (56 atoms, 16 k-points) on 16 vCPUs, summing to 3.1 min.", "r²SCAN+rVV10 single point, 3 runs (28 atoms, 24 k-points, spin-polarised): 31 to 40 s each on 4 vCPUs (Intel Xeon), summing to 1.9 min.", "UppASD, classical Heisenberg Monte Carlo temperature scan with the model's ground state (8 spins and 56 couplings per cell, supercells of some thousands of spins): 72 s on 16 vCPUs (AMD EPYC).", "Together these used 76 vCPU-minutes."]}}